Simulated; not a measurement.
{"property": "XPS core-level shifts at a defect", "host": "α-quartz SiO₂", "formula": "SiO2", "space_group": "P3_221", "defect": "C on a site of Si next to N on a site of O", "symbol": "C_Si–N_O(-1)", "charge": -1, "series": ["Core-level shifts of C in α-quartz SiO₂", "Core-level shifts of N in α-quartz SiO₂", "Core-level shifts of the host's atoms around a guest on a site of Si next to N on a site of O in α-quartz SiO₂"], "method": "Every value is calculated by DFT, and not measured, in the plane-wave PAW program VASP 6.6.1. The cell has 144 sites, on a lattice from r²SCAN in our DFT code, with one mean-value k-point, a cutoff of 410 eV and the PAW files C, N, O and Si_GW. The start is the lowest state of this charge in an earlier search of many sites, shapes and spins, in r²SCAN and HSE06. Its relaxation is in the meta-GGA r²SCAN, as a closed shell. That state's bonds, charges and core levels are used to choose at most three atoms, within 5.5 Å of the defect. On that structure, r²SCAN, the screened hybrid HSE06 and the GGA PBEsol give each one's binding energy as the difference of two total energies (ΔSCF), without and with a whole core hole. Its electron leaves the cell, the valence electrons relax, and the atoms and the other core electrons are held. The hole has no spin, and there is no spin–orbit coupling. Such an energy holds a constant of the PAW file, so only its shift is given, from a reference in the same supercell. Our own code aligns each cell with the perfect one by its far atoms' core levels, and takes out the potential of a charged defect's images, as Kumagai and Oba's point charges (Phys. Rev. B 89, 195205) in the crystal's calculated static permittivity. Bader charges are from critic2, with the smooth valence density summed in the whole density's basins, so they can differ from all-electron ones. The warm-ups start from neutral atoms' density, which in a charged cell draws a harmless warning from VASP's mixer (BRMIX).", "definitions": "A positive shift is to a higher binding energy. It's that between two peaks of one sample, with one Fermi level, in the limit of few defects. A defect that moves the Fermi level also moves all the peaks together, which isn't counted. A charged defect's own potential is counted, with no screening by free carriers or by a nearby defect of the other sign. The initial-state part is from the Kohn–Sham core level in the ground state, and the screening part is the rest, which is negative where the electrons screen the hole better than at the reference. The final state is the one that an SCF with a closed shell reached, and there are no satellites, widths or intensities. Few atoms lie beside a dilute defect, so a shift doesn't show that its peak could be seen. A small v is a vacancy.", "lab_check": "This method missed its lab check, whose mark was a mean miss of 25%. On 36 shifts of a host's atom with one or two known bonds changed, r²SCAN's mean miss was 0.63 eV, or 56% of the measured shifts' mean size (59% in HSE06 and 52% in PBEsol). Of the 34 that were measured at 0.3 eV or more, it gave 33 the right sign and 1 almost no shift, but it gave the smaller shift of Si–H in silicon the wrong sign. All are lines of O, C, Si, Ge or As, so no metal's line was checked, and none was measured at a lone defect in a bulk crystal. They are of the same bond at a surface, at an interface or in a film, where its strain, screening and charge differ. Our shift was too large in 13 of the 14 where our defect was charged (mostly O–H), and too small in 15 of the 22 where it was neutral. On 6 shifts between two forms of a guest, mostly in heavily doped or implanted samples, r²SCAN's mean miss was 2.55 eV (89%), with every sign right. Most of that miss is from two shifts in SiO₂ between forms of opposite charge, which it made about 2.5 times too large.", "known_error": "In our tests in r²SCAN, a cell about twice as large moved 35 shifts at 16 charged defects by a mean 0.02 eV (1.5% of their mean size) and at most 0.08, and 12 shifts at 6 neutral ones by a mean 0.04 eV (6%) and at most 0.15, at a deep defect in silicon. A cutoff of 600 eV with harder PAW files for the light elements moved 20 shifts by a mean 0.01 eV (0.7%). Like atoms' core levels in the perfect cells differ by up to 0.04 eV, and mostly by under 0.01, so a shift of under 0.1 eV means little. Searching 61 defects again, with three times the random moves, found a lower state at 7 of their 183 stable charges (4%).", "notes": ["In our tests on a few gas molecules, the frozen core of this PAW file for Si made Si 2p shifts about 10% larger than all-electron ΔSCF's in PySCF with bonds to F or Cl, and about 20% with bonds to O."], "lines": [{"line": "C 1s", "atom": "C1", "which": "the defect's own C", "neighbours_in_r²SCAN": "1 N at 1.32 Å and 3 O at 1.45 to 1.49 Å", "Bader_charge_in_r²SCAN_e": 2.01, "against": "the line of C_Si(0) in the same crystal", "shift_eV": {"r²SCAN": -3.09, "HSE06": -3.03, "PBEsol": -3.02}, "agreement_between_methods": "The three methods agree on the sign. They span 0.07 eV, or 2% of their mean size.", "parts_in_r²SCAN_eV": {"initial_state": -2.78, "screening": -0.31}, "alignment_and_images_included_in_r²SCAN_eV": -0.73, "reference_sites_in_r²SCAN": [{"neighbours": "4 O at 1.39 to 1.40 Å", "Bader_charge_e": 2.32}]}, {"line": "N 1s", "atom": "N2", "which": "the defect's own N", "neighbours_in_r²SCAN": "1 C at 1.32 Å and 1 Si at 1.63 Å", "Bader_charge_in_r²SCAN_e": -1.82, "against": "the line of N_O(-1) in the same crystal", "shift_eV": {"r²SCAN": 0.86, "HSE06": 0.8, "PBEsol": 0.81}, "agreement_between_methods": "The three methods agree on the sign. They span 0.06 eV, or 7% of their mean size.", "parts_in_r²SCAN_eV": {"initial_state": 0.7, "screening": 0.16}, "alignment_and_images_included_in_r²SCAN_eV": -0.04, "reference_sites_in_r²SCAN": [{"neighbours": "2 Si at 1.62 Å", "Bader_charge_e": -2.23}]}, {"line": "Si 2p", "atom": "Si6", "which": "the Si whose bonds the defect changes most, or one of several such, which is on or near a site of its own, 1.6 Å from the nearest part of the defect", "neighbours_in_r²SCAN": "1 N at 1.63 Å and 3 O at 1.65 to 1.66 Å", "Bader_charge_in_r²SCAN_e": 3.18, "against": "the line of Si in the perfect crystal", "shift_eV": {"r²SCAN": -1.96, "HSE06": -1.98, "PBEsol": -1.91}, "agreement_between_methods": "The three methods agree on the sign. They span 0.07 eV, or 4% of their mean size.", "parts_in_r²SCAN_eV": {"initial_state": -1.69, "screening": -0.27}, "alignment_and_images_included_in_r²SCAN_eV": -0.76, "reference_sites_in_r²SCAN": [{"neighbours": "4 O at 1.61 to 1.62 Å", "Bader_charge_e": 3.23}]}], "structure_in_r²SCAN": {"shape": "One C lies on a 4-fold site of Si, with 1 N at 1.32 Å and 3 O at 1.45 to 1.49 Å. One N lies on a 2-fold site of O, with 1 C at 1.32 Å and 1 Si at 1.63 Å. Those two atoms are 1.32 Å apart.", "largest_force_eV_per_Å": 0.02, "triplet_above_the_closed_shell_at_this_structure_and_k_point_eV": 5.19, "nearest_and_most_shifted_atoms": {"columns": "atom, x, y and z (Å from the defect's middle), Bader charge (e), and initial-state shift (eV; C 1s, N 1s, O 1s and Si 2p) from its own site in the perfect crystal, or for one of the defect's own atoms from its reference", "rows": ["C1 -0.010 0.411 0.519 +2.01 -2.78", "N2 0.010 -0.411 -0.519 -1.82 +0.70", "O3 -0.559 1.725 0.228 -1.38 -1.05", "O4 1.277 0.734 1.133 -1.39 -1.20", "O5 -0.809 -0.066 1.686 -1.36 -1.28", "Si6 0.943 -1.614 -1.108 +3.18 -1.69", "O7 0.071 -2.827 -1.818 -1.62 -1.15", "O8 1.963 -1.161 -2.335 -1.62 -1.25", "O9 1.939 -2.349 -0.016 -1.62 -1.18", "Si10 -1.303 2.333 -1.079 +3.22 -0.78", "Si11 -2.272 0.208 2.293 +3.22 -0.85", "Si12 2.287 0.257 2.289 +3.23 -0.82", "O13 -2.286 1.306 -1.848 -1.62 -0.85", "O14 -0.968 -0.068 -3.713 -1.62 -0.75", "O15 2.576 1.362 -1.886 -1.62 -0.87", "O16 -3.360 0.685 1.184 -1.62 -0.76", "Si17 2.482 0.198 -3.001 +3.23 -0.89"]}, "references": {"C_Si(0)": "One C lies on a 4-fold site of Si, with 4 O at 1.39 to 1.40 Å.", "N_O(-1)": "One N lies on a 2-fold site of O, with 2 Si at 1.62 Å."}, "primitive_cell_Å": ["4.9192 0.0000 0.0000", "-2.4596 4.2602 0.0000", "0.0000 0.0000 5.4160"], "supercell_matrix": [[-2, 1, 0], [-2, -3, 0], [2, 1, 2]], "nearest_image_Å": 13}, "run_times": ["r²SCAN relaxation in VASP, with core levels and a triplet's single point, 3 runs (144 atoms): 675 to 1,890 s each on 16 vCPUs (AMD EPYC).", "r²SCAN relaxation of the perfect cell in VASP, with core levels and Bader charges (144 atoms): 271 s on 16 vCPUs (Intel Xeon).", "r²SCAN single point in VASP, and its Bader charges in critic2, 4 runs (144 atoms): 145 to 291 s each on 16 vCPUs (AMD EPYC).", "r²SCAN single points without a core hole and with each, in VASP, from a semilocal warm-up, 5 runs (144 atoms): 248 to 668 s each on 16 vCPUs (AMD EPYC, Intel Xeon).", "HSE06 single point without a core hole, in VASP, from a semilocal warm-up, 4 runs (144 atoms): 331 to 899 s each on 16 vCPUs (AMD EPYC).", "HSE06 single point with a core hole, in VASP, from a semilocal warm-up, 7 runs (144 atoms): 411 to 1,044 s each on 16 vCPUs (AMD EPYC, Intel Xeon).", "PBEsol single points without a core hole and with each, in VASP, from a semilocal warm-up, 5 runs (144 atoms): 152 to 344 s each on 16 vCPUs (AMD EPYC, Intel Xeon).", "PBEsol single point without a core hole, in VASP, from a semilocal warm-up (144 atoms): 74 s on 16 vCPUs (Intel Xeon)."]}